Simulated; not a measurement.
{"material": "C2/c Cu₆Sn₅(110) on Fm-3m Al(100)", "family": "joints between two conductors", "design": {"substrate": "Al", "film": "Cu6Sn5", "fit": 1}, "method": "One abrupt interface between two stoichiometric slabs in vacuum, at 0 K, with the film strained to the substrate. Indices are on the axes of each space group's standard setting. Each crystal was relaxed beforehand in r²SCAN+rVV10 in VASP. The learned potential PET-MAD ranked its faces and endings, and with D3 chose the arrangement, and but for magnetic metals and some other magnets set the film's thinning and inner displacements and each slab's far face, which DFT holds as they are. r²SCAN+rVV10 in our DFT code (PAW, 480 eV, dipole correction) relaxed up to 6 Å on each side of the interface, and the same atoms of each slab alone, for up to three pairs of endings. The values are those of the pair with the highest work of separation less the cost of its two cuts, which is the potential's less what the bare slabs gain in DFT.", "check_against_measurements": {"summary": "The works were compared with published values for 30 pairs. The 6 pairs of solid elements, whose values rest on estimated surface energies, were 0.27 J/m² off (root mean square), but the 24 of a metal on a carbide, nitride or boride, mostly measured as liquid drops and then raised by 28% (the median by which the solid metals' calculated surface energies exceed their liquids' measured surface tensions), were 1.3 J/m² too high on average, and their differences hardly beat predicting none (1.15 against 1.26 J/m²). The work functions of 41 faces, nearly all of elements, were 0.31 eV off, and 0.11 eV too low on average. Works between other compounds, and the distance, are unchecked. About a fifth of the library was added after this comparison: most of its magnets, ordered alloys and semimetals, every crystal of over 24 atoms, and those with Pr, Nd or a noble gas.", "properties": {"work of separation": {"bar": "missed, with an error in a change of 1.18 J/m², against a bar of 0.45 and 1.44 for predicting no change", "least_change_taken_as_resolved": "1.45 J/m²"}, "contact potential": {"bar": "missed, with an error in a change of 0.41 eV, against a bar of 0.30 and 0.82 for predicting no change", "least_change_taken_as_resolved": "0.45 eV"}}}, "warnings": ["Nothing tests how far the two crystals would react in time, or whether this interface could be grown. Other faces, endings or oxygen contents can give very different values."], "caution": "Some of these results are doubtful; see the notes after them.", "substrate": {"formula": "Al", "space_group": "Fm-3m", "lattice_lengths_A": [3.978, 3.978, 3.978], "face": "(100)", "cells_in_the_ending": 1, "outer_planes_before_relaxing": "Al, Al at 2.0 Å", "bare_work_function_eV": 4.31}, "film": {"formula": "Cu6Sn5", "space_group": "C2/c", "lattice_lengths_A": [10.944, 7.237, 9.824], "face": "(110)", "cells_in_the_ending": 1, "outer_planes_before_relaxing": "Cu₂, Sn at 0.3 Å, Cu₂Sn₂ at 1.3 Å, Cu at 1.6 Å", "on_the_relaxed_bare_face": "each element's outermost atom lies at a depth of 0.0 Å for Sn and 0.2 Å for Cu", "note": "The lattice lengths are the unstrained crystal's, and the bare levels the strained film's.", "bare_work_function_eV": 4.44}, "fit": "1 cell of Cu₆Sn₅(110) on 8 of Al(100), with [1-10] along [01-3], in 63.3 Å² and 92 atoms; the film is strained by +3.3% and −4.2% in the plane and +0.7% along its normal", "values": {"work_of_separation_J_per_m2": 2.11, "shortest_distance_across_A": 2.46, "contact_potential_eV": 0.13}, "standard_errors": {}, "definitions": {"work_of_separation_J_per_m2": "The energy to part the interface into two relaxed slabs, with the film still strained.", "shortest_distance_across_A": "The shortest distance between an atom of the substrate and one of the film.", "contact_potential_eV": "The film's work function less the substrate's, on the bare faces that join."}, "search": ["the learned potential PET-MAD, with D3's dispersion, relaxed 30 placings of 3 pairs of endings, and has a work of separation of 2.35 J/m² for this one", "Cu₆Sn₅ ends, before relaxing and in one cell of its face, in Cu₂, Sn at 0.3 Å, Cu₂Sn₂ at 1.3 Å, Cu at 1.6 Å"], "other_endings": ["in the same DFT with Cu₆Sn₅ ending in CuSn, Cu₂Sn₂ at 1.0 Å, Cu at 1.3 Å, Sn at 1.9 Å (the cut goes through a plane of Cu₂Sn, and leaves it partly filled, with CuSn), which ranks 0.29 J/m² behind: contact potential +0.13 eV and work of separation 1.82 J/m², with a bare work function of 4.44 eV for Cu₆Sn₅ and Cu–Al nearest across (its joined cell's furthest atom, of Cu, moved 2.27 Å; less sure, for a rearranged joined cell)", "in the same DFT with Cu₆Sn₅ ending in Sn, CuSn at 0.7 Å, CuSn at 1.1 Å, Cu₂Sn₂ at 2.1 Å, which ranks 0.70 J/m² behind: contact potential +0.06 eV and work of separation 1.40 J/m², with a bare work function of 4.37 eV for Cu₆Sn₅ and Cu–Al nearest across (its joined cell's furthest atom, of Al, moved 1.03 Å)"], "bonding": "shortest distance across 2.46 Å (Cu–Al, the film's atom first); contacts within 1.17 times their covalent radii and 0.7 Å of both atoms' shortest: Cu–Al 31.6 per nm² at 2.46–2.70 Å, Sn–Al 7.9 per nm² at 2.91–3.03 Å", "structure": {"cell_A": [[2.813, 5.625, 0.0], [-8.438, 5.625, 0.0], [0.0, 0.0, 38.4]], "symbols": "Al Al Al Al Al Al Al Al Al Al Al Al Al Al Al Al Al Al Al Al Al Al Al Al Al Al Al Al Al Al Al Al Al Al Al Al Al Al Al Al Al Al Al Al Al Al Al Al Sn Sn Cu Cu Sn Sn Sn Cu Cu Cu Sn Cu Cu Sn Cu Cu Cu Sn Sn Sn Cu Cu Sn Sn Cu Cu Sn Sn Sn Cu Cu Cu Sn Cu Cu Sn Cu Cu Cu Sn Sn Sn Cu Cu", "substrate_atoms": 48, "positions_from_the_learned_potential_A": [[-4.22, 7.03, 7.67], [-5.63, 5.62, 9.7], [-4.22, 7.03, 11.72], [-5.63, 5.62, 13.73], [-4.2, 6.99, 15.71], [-5.62, 5.63, 17.77], [-4.22, 9.84, 7.67], [-5.63, 8.44, 9.7], [-4.22, 9.84, 11.72], [-5.62, 8.44, 13.73], [-4.21, 9.83, 15.72], [-5.61, 8.35, 17.7], [-1.41, 4.22, 7.67], [-2.82, 2.81, 9.7], [-1.41, 4.22, 11.72], [-2.81, 2.82, 13.72], [-1.41, 4.23, 15.75], [-2.77, 2.86, 17.78], [-1.41, 7.03, 7.67], [-2.82, 5.62, 9.7], [-1.41, 7.03, 11.72], [-2.81, 5.62, 13.72], [-1.41, 7.06, 15.72], [-2.79, 5.59, 17.78], [-4.22, 4.22, 7.67], [-2.82, 8.44, 9.7], [-4.22, 4.22, 11.72], [-2.81, 8.44, 13.72], [-4.22, 4.22, 15.72], [-2.85, 8.44, 17.69], [-7.03, 7.03, 7.67], [2.81, 5.62, 9.7], [-7.03, 7.03, 11.72], [-8.43, 5.63, 13.72], [-7.03, 7.05, 15.73], [-8.39, 5.65, 17.64], [1.4, 4.22, 7.67], [-0.0, 2.81, 9.7], [1.41, 4.22, 11.72], [0.0, 2.82, 13.72], [1.42, 4.22, 15.7], [-0.03, 2.82, 17.72], [-1.41, 1.4, 7.67], [-0.0, 5.62, 9.7], [-1.41, 1.41, 11.72], [-0.01, 5.62, 13.72], [-1.42, 1.42, 15.68], [-0.01, 5.67, 17.64], [-1.68, 7.53, 30.73], [-2.44, 4.32, 30.31], [-4.11, 8.43, 29.83], [-0.06, 5.54, 29.75], [-0.43, 1.06, 29.82], [-6.48, 9.32, 29.15], [-4.64, 6.06, 28.99], [-7.03, 4.99, 28.66], [-2.76, 2.14, 28.66], [-0.57, 3.42, 28.56], [-2.45, 8.53, 27.89], [-7.25, 7.2, 27.62], [-3.01, 4.33, 27.53], [-0.78, 5.73, 27.16], [-5.49, 5.25, 26.58], [-3.31, 6.52, 26.42], [0.94, 3.68, 26.4], [-1.36, 2.3, 26.38], [-5.3, 10.7, 26.17], [-5.67, 7.6, 25.36], [-3.31, 8.76, 25.3], [0.79, 5.79, 25.02], [-3.65, 4.28, 24.88], [-1.76, 6.85, 24.23], [-6.13, 5.25, 24.01], [-2.12, 2.35, 23.79], [0.25, 3.51, 23.77], [-0.13, 0.4, 23.05], [-4.06, 8.65, 22.68], [-6.38, 7.42, 22.77], [-2.14, 4.62, 22.74], [0.1, 5.89, 22.57], [-4.58, 5.51, 21.77], [1.77, 4.03, 21.58], [-2.31, 6.88, 21.57], [-2.78, 2.6, 21.14], [-4.11, 6.92, 19.42], [-1.46, 7.16, 19.24], [1.47, 4.27, 19.13], [-0.79, 4.79, 20.36], [-7.11, 7.34, 20.17], [-4.34, 9.76, 19.93], [-4.32, 4.2, 19.36], [-1.35, 1.28, 19.3]], "relaxed_positions_A": [[-4.22, 7.03, 7.67], [-5.63, 5.62, 9.7], [-4.22, 7.03, 11.72], [-5.63, 5.63, 13.74], [-4.2, 6.99, 15.71], [-5.63, 5.62, 17.82], [-4.22, 9.84, 7.67], [-5.63, 8.44, 9.7], [-4.22, 9.84, 11.72], [-5.63, 8.43, 13.73], [-4.23, 9.82, 15.73], [-5.62, 8.33, 17.77], [-1.41, 4.22, 7.67], [-2.82, 2.81, 9.7], [-1.41, 4.22, 11.72], [-2.81, 2.81, 13.72], [-1.4, 4.22, 15.74], [-2.79, 2.84, 17.8], [-1.41, 7.03, 7.67], [-2.82, 5.62, 9.7], [-1.41, 7.03, 11.72], [-2.81, 5.62, 13.71], [-1.4, 7.05, 15.69], [-2.8, 5.57, 17.81], [-4.22, 4.22, 7.67], [-2.82, 8.44, 9.7], [-4.22, 4.22, 11.72], [-2.81, 8.44, 13.72], [-4.22, 4.22, 15.71], [-2.85, 8.41, 17.71], [-7.03, 7.03, 7.67], [2.81, 5.62, 9.7], [-7.03, 7.03, 11.72], [-8.43, 5.63, 13.72], [-7.03, 7.04, 15.74], [-8.41, 5.62, 17.69], [1.4, 4.22, 7.67], [-0.0, 2.81, 9.7], [1.41, 4.22, 11.72], [0.01, 2.81, 13.72], [1.42, 4.21, 15.68], [-0.03, 2.8, 17.76], [-1.41, 1.4, 7.67], [-0.0, 5.62, 9.7], [-1.41, 1.41, 11.72], [0.0, 5.62, 13.72], [-1.42, 1.41, 15.67], [-0.0, 5.65, 17.69], [-1.66, 7.55, 30.78], [-2.42, 4.34, 30.36], [-4.08, 8.45, 29.89], [-0.04, 5.56, 29.81], [-0.41, 1.09, 29.88], [-6.46, 9.34, 29.21], [-4.61, 6.08, 29.05], [-7.01, 5.01, 28.71], [-2.74, 2.16, 28.71], [-0.55, 3.44, 28.61], [-2.43, 8.55, 27.95], [-7.23, 7.22, 27.67], [-2.98, 4.35, 27.59], [-0.76, 5.75, 27.22], [-5.47, 5.27, 26.64], [-3.29, 6.54, 26.47], [0.97, 3.71, 26.45], [-1.34, 2.33, 26.43], [-5.28, 10.72, 26.23], [-5.64, 7.62, 25.42], [-3.28, 8.79, 25.36], [0.81, 5.82, 25.08], [-3.62, 4.3, 24.94], [-1.74, 6.87, 24.28], [-6.12, 5.28, 24.08], [-2.12, 2.37, 23.83], [0.25, 3.52, 23.83], [-0.12, 0.39, 23.1], [-4.06, 8.69, 22.75], [-6.39, 7.43, 22.84], [-2.12, 4.64, 22.8], [0.12, 5.9, 22.61], [-4.58, 5.55, 21.81], [1.75, 4.03, 21.64], [-2.3, 6.9, 21.63], [-2.8, 2.64, 21.19], [-4.07, 6.92, 19.46], [-1.45, 7.14, 19.29], [1.46, 4.26, 19.19], [-0.79, 4.78, 20.43], [-7.17, 7.33, 20.25], [-4.34, 9.71, 19.98], [-4.34, 4.19, 19.4], [-1.37, 1.29, 19.33]], "largest_force_eV_per_A": 0.02}, "notes_on_the_results": {"warnings": ["The joined cell has rearranged, moving an atom of Cu in Cu₆Sn₅ by 2.4 Å, and another search could end elsewhere.", "Alone, the slab of Cu₆Sn₅ has rearranged, moving an atom of Cu by 2.9 Å, much as in the joined cell. Its bare levels are that slab's, and the work is measured against it."]}, "run_times": ["structure search with the learned potential PET-MAD and D3 (92 atoms): 286 s on 16 vCPUs (AMD EPYC).", "r²SCAN+rVV10 relaxation of a slab in our DFT code, 7 runs (44 to 92 atoms): 27 to 247 s each on 16 vCPUs (AMD EPYC, Intel Xeon).", "r²SCAN+rVV10 single point of a slab in our DFT code, 7 runs (44 to 92 atoms): 26 to 249 s each on 16 vCPUs (AMD EPYC, Intel Xeon)."]}